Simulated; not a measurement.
{"material": "amorphous SiO₂/largely crystalline HfO₂ with an oxide layer of 50% Mo and 50% Yb", "family": "dipole layers between amorphous silica and largely crystalline hafnia", "design": {"dopant": "Yb", "codopant": "Mo", "share": 50}, "added_cations_1e14_per_cm2": {"Mo": 3.63, "Yb": 3.63}, "method": "Learned potentials made this structure. NEP89 quenched the two films, and PET-MAD relaxed them, and then, with every mass set to 25 u, melted the middle of the stack at 5000 K, held it at 3200 K for 4.5 ps, cooled it to 1400 K in 9 ps and then to 100 K, and relaxed it. r²SCAN in VASP at 420 eV (PAW, Γ point, dipole correction) then relaxed it for up to 12 steps, towards 0.12 eV/Å. Atoms tagged 0 stayed where the potentials put them, and those tagged 2 moved as one body. A threshold shift is the vacuum step of a blank, which is the same stack with a layer of HfO₂, less this stack's. The learned potential is poor for open 4f shells, so it melted Lu in place of Yb, and only the DFT relaxation tells the two apart. There Yb is trivalent, with its 4f electrons held in the core, so their levels are left out of the gap. Our DFT code has no PAW file of Eu, Gd or Yb with 4f in the core, so VASP calculated these cells. The undoped ones are our DFT code's.", "check_against_measurements": "This method missed its check: for six elements, differences between mean shifts were 0.32 V off, where 0.25 was allowed and predicting no change gives 0.44. That supports a large change's direction, and not its size. The other quantities are unchecked. No measured shift was compared for Mo. No measured shift was compared for Yb.", "limits": "There is no silicon channel, gate metal or fixed charge, and the layer was put at the interface by hand. The potentials have no explicit long-range electrostatics. PET-MAD's energies favour large dipoles more than r²SCAN's do, so it probably exaggerates differences between layers. The slab's free faces can set its gap. The melt's height is fixed by an assumed volume for each oxide, which the added thickness mostly repeats.", "note": "This is one small glass. Its step scatters from glass to glass by 0.6 to 1.2 V, depending on the layer, so only the mean of many is a prediction. A state's shares are of its weight inside VASP's PAW spheres, and another division would give other shares.", "zero_of_the_shifts": "The blank only adds HfO₂ to HfO₂, which should shift nothing, yet its vacuum step lies 0.26 ± 0.05 V from that of the stack with no layer, for an unknown cause. So the zero of these shifts is unsure by about that much, and those from the blank were mostly more negative than the measured ones. This layer's mean shift is negative from the blank and positive from the stack with no layer, so the calculation doesn't show which way it moves a threshold.", "threshold_shift_of_all_cells_V": {"mean": -0.118, "standard_error": 0.078, "cells": 128, "mean_from_the_stack_with_no_layer": 0.147}, "r2SCAN": {"vacuum_step_hafnia_less_silica_eV": -0.028, "slab_gap_eV": 1.733, "highest_filled_state_shares": {"O": 0.93, "Si": 0.0, "Hf": 0.07, "Mo": 0.0, "Yb": 0.0}, "lowest_empty_state_shares": {"O": 0.26, "Si": 0.01, "Hf": 0.02, "Mo": 0.7, "Yb": 0.01}, "threshold_shift_V": -1.492, "largest_force_left_eV_per_angstrom": 0.119, "dopants": {"Mo": {"effective_coordination_number": 3.93, "oxygen_bond_angstrom": 1.791, "share_of_its_oxygens_on_Si": 0.18, "share_of_its_oxygens_on_Hf": 0.35}, "Yb": {"effective_coordination_number": 5.21, "oxygen_bond_angstrom": 2.194, "share_of_its_oxygens_on_Si": 0.33, "share_of_its_oxygens_on_Hf": 0.38}}, "Si_O_Si_bridges": 42, "oxygens_on_one_Si": 11, "O_O_bonds": 0}, "structure_from_the_learned_potentials": {"cell_angstrom": [10.5, 10.5, 30.0], "elements": "O Si O Si O O O Si O O Si Si O O Si Si O Si O Si O O O O O O Si O O Si Si O Si O O O O O O O O O Si O Si Si Si Si O O O O O O O O Si Si O O O O Si Si O O Si O O O O Si O O Hf O Hf O O O O O O O Hf Hf O Hf O O O O O O O O O O O Hf O Hf O O O Hf Hf O Hf O Hf O O O O Hf O O O O O Hf Hf Hf O Hf O Hf O O O O O Hf Hf O Hf Hf Hf O Hf O Hf O Mo Yb O Mo O O O O O O O O O O Yb O Mo Yb O O O O Mo O Yb O", "tags": "10011010111001110001011000111001110010000001100101111000100010110011111012112111111111122212211122222221211122212221212122211111222121122221112211111111111111111111111111", "positions_angstrom": [[9.376, 2.725, 14.117], [8.084, 5.656, 6.554], [2.458, 1.23, 7.75], [1.885, 3.28, 11.421], [3.995, 5.968, 9.827], [4.621, 7.228, 5.459], [2.224, 2.883, 9.863], [8.967, 0.831, 7.138], [4.053, 7.018, 12.149], [5.732, 7.96, 10.28], [5.175, 3.792, 13.611], [7.81, 8.662, 6.755], [7.625, 8.585, 8.388], [8.43, 6.729, 10.533], [3.067, 6.203, 11.141], [6.56, 9.116, 9.506], [8.011, 5.58, 8.182], [2.859, 3.557, 5.721], [8.404, 7.239, 6.227], [8.285, 6.477, 12.152], [5.014, 1.647, 7.196], [9.099, 7.591, 12.921], [0.273, 3.17, 11.734], [6.356, 9.006, 6.123], [0.539, 3.223, 7.918], [4.599, 8.04, 7.922], [6.445, 2.404, 11.261], [9.371, 4.326, 9.954], [8.051, 2.649, 11.409], [5.016, 5.669, 5.873], [3.93, 6.607, 8.348], [6.658, 6.549, 12.399], [1.246, 7.35, 9.182], [5.598, 3.572, 12.054], [9.648, 1.973, 6.189], [4.716, 5.544, 7.451], [10.431, 10.291, 11.078], [10.43, 6.488, 8.906], [6.643, 5.344, 5.789], [5.637, 10.237, 8.712], [2.336, 6.854, 8.106], [2.965, 3.714, 7.332], [6.07, 1.26, 8.343], [6.024, 1.066, 12.065], [5.55, 7.615, 11.882], [10.417, 3.417, 6.4], [4.815, 8.59, 6.393], [5.268, 7.565, 16.337], [9.85, 0.458, 8.432], [8.107, 10.324, 13.196], [4.921, 2.429, 14.554], [2.392, 4.828, 11.632], [1.829, 7.183, 10.686], [3.967, 4.629, 5.126], [7.546, 1.38, 7.696], [0.984, 8.976, 8.998], [6.88, 10.193, 12.223], [3.644, 0.997, 6.608], [3.87, 9.921, 6.178], [9.304, 4.615, 6.169], [7.416, 9.862, 10.672], [1.226, 3.705, 5.417], [9.048, 5.789, 9.388], [9.268, 3.734, 11.46], [8.76, 9.914, 6.35], [3.258, 1.998, 5.361], [0.024, 10.094, 9.561], [5.772, 9.045, 12.618], [6.036, 2.219, 9.68], [8.832, 4.962, 12.438], [2.681, 2.271, 12.362], [2.073, 2.758, 8.284], [4.797, 3.471, 17.102], [3.221, 9.111, 23.052], [1.68, 3.756, 19.523], [6.823, 2.297, 18.98], [1.469, 7.997, 23.338], [1.496, 7.818, 21.125], [8.947, 0.681, 19.061], [9.796, 1.21, 16.522], [3.239, 7.45, 19.06], [6.956, 7.672, 19.103], [3.656, 10.029, 19.739], [1.8, 2.995, 15.278], [3.126, 6.447, 20.77], [3.022, 1.097, 20.735], [1.223, 0.167, 20.322], [10.22, 0.084, 24.441], [8.468, 4.181, 24.867], [4.967, 4.181, 24.874], [7.479, 4.058, 17.167], [8.471, 1.376, 24.816], [1.471, 9.435, 24.865], [9.499, 9.114, 15.205], [1.214, 5.345, 20.628], [5.025, 2.167, 21.021], [10.218, 9.111, 23.052], [8.468, 9.433, 24.867], [4.969, 6.624, 24.817], [3.22, 5.331, 24.443], [10.216, 1.334, 22.856], [3.221, 0.08, 24.444], [1.466, 6.625, 24.81], [8.594, 7.765, 21.202], [1.465, 1.377, 24.813], [10.102, 1.344, 20.736], [10.228, 6.778, 20.627], [8.054, 9.33, 17.445], [6.719, 0.082, 24.443], [3.222, 3.861, 23.052], [8.467, 2.746, 23.341], [8.495, 2.573, 21.239], [6.715, 3.862, 23.053], [3.221, 1.334, 22.861], [4.97, 9.432, 24.87], [5.054, 8.599, 19.391], [6.714, 6.585, 22.861], [10.189, 8.276, 19.209], [6.717, 9.113, 23.051], [1.464, 2.516, 21.232], [10.219, 6.584, 22.857], [8.468, 7.997, 23.341], [6.718, 5.33, 24.445], [8.789, 2.331, 17.91], [8.732, 6.731, 16.591], [7.314, 5.881, 18.391], [3.598, 4.634, 20.038], [10.482, 5.492, 17.074], [1.472, 4.183, 24.867], [3.22, 6.584, 22.859], [4.972, 1.375, 24.819], [6.5, 8.134, 15.324], [8.47, 6.622, 24.811], [7.007, 1.262, 20.76], [5.03, 3.359, 19.29], [10.22, 3.859, 23.052], [4.969, 7.994, 23.342], [1.471, 2.746, 23.339], [10.22, 5.331, 24.44], [5.836, 6.207, 16.98], [8.343, 9.164, 19.705], [6.228, 4.888, 19.598], [4.968, 2.744, 23.343], [6.718, 1.336, 22.859], [6.292, 3.214, 16.065], [1.732, 8.99, 19.11], [3.838, 7.165, 15.564], [8.204, 8.37, 16.033], [3.304, 9.898, 14.941], [8.602, 10.438, 21.287], [3.124, 2.303, 19.132], [1.586, 8.932, 16.851], [10.344, 2.808, 19.142], [3.975, 4.752, 13.993], [9.932, 3.718, 16.552], [4.948, 8.736, 17.361], [0.79, 0.778, 14.236], [4.755, 7.665, 21.173], [9.988, 9.47, 13.059], [6.548, 4.211, 14.522], [0.056, 2.155, 15.173], [2.881, 4.954, 15.796], [1.34, 8.402, 13.97], [1.721, 4.732, 17.768], [7.104, 1.71, 16.203], [1.249, 6.302, 15.759], [2.374, 8.458, 15.355], [6.415, 10.038, 19.906], [2.98, 1.488, 14.194], [9.388, 5.696, 18.93]]}, "structure_after_r2SCAN": {"cell_angstrom": [10.5, 10.5, 30.0], "elements": "O Si O Si O O O Si O O Si Si O O Si Si O Si O Si O O O O O O Si O O Si Si O Si O O O O O O O O O Si O Si Si Si Si O O O O O O O O Si Si O O O O Si Si O O Si O O O O Si O O Hf O Hf O O O O O O O Hf Hf O Hf O O O O O O O O O O O Hf O Hf O O O Hf Hf O Hf O Hf O O O O Hf O O O O O Hf Hf Hf O Hf O Hf O O O O O Hf Hf O Hf Hf Hf O Hf O Hf O Mo Yb O Mo O O O O O O O O O O Yb O Mo Yb O O O O Mo O Yb O", "tags": "10011010111001110001011000111001110010000001100101111000100010110011111012112111111111122212211122222221211122212221212122211111222121122221112211111111111111111111111111", "positions_angstrom": [[9.425, 2.745, 14.071], [8.084, 5.656, 6.554], [2.458, 1.23, 7.75], [1.904, 3.272, 11.423], [4.009, 5.979, 9.827], [4.621, 7.228, 5.459], [2.234, 2.881, 9.859], [8.967, 0.831, 7.138], [4.069, 7.032, 12.148], [5.738, 7.97, 10.283], [5.179, 3.714, 13.608], [7.81, 8.662, 6.755], [7.625, 8.585, 8.388], [8.443, 6.75, 10.536], [3.086, 6.201, 11.149], [6.566, 9.12, 9.508], [8.011, 5.58, 8.182], [2.859, 3.557, 5.721], [8.404, 7.239, 6.227], [8.3, 6.493, 12.155], [5.014, 1.647, 7.196], [9.09, 7.614, 12.939], [0.292, 3.186, 11.714], [6.356, 9.006, 6.123], [0.539, 3.223, 7.918], [4.599, 8.04, 7.922], [6.457, 2.409, 11.245], [9.37, 4.341, 9.959], [8.059, 2.668, 11.402], [5.016, 5.669, 5.873], [3.93, 6.607, 8.348], [6.673, 6.544, 12.389], [1.247, 7.349, 9.186], [5.588, 3.554, 12.037], [9.648, 1.973, 6.189], [4.716, 5.544, 7.451], [10.469, 10.304, 11.088], [10.43, 6.488, 8.906], [6.643, 5.344, 5.789], [5.637, 10.237, 8.712], [2.336, 6.854, 8.106], [2.965, 3.714, 7.332], [6.07, 1.26, 8.343], [6.05, 1.054, 12.025], [5.572, 7.622, 11.887], [10.417, 3.417, 6.4], [4.815, 8.59, 6.393], [5.315, 7.458, 16.303], [9.85, 0.458, 8.432], [8.167, 10.363, 13.163], [4.869, 2.34, 14.503], [2.426, 4.816, 11.623], [1.84, 7.174, 10.684], [3.967, 4.629, 5.126], [7.546, 1.38, 7.696], [0.984, 8.976, 8.998], [6.929, 10.202, 12.208], [3.644, 0.997, 6.608], [3.87, 9.921, 6.178], [9.304, 4.615, 6.169], [7.447, 9.859, 10.656], [1.226, 3.705, 5.417], [9.046, 5.799, 9.394], [9.282, 3.744, 11.468], [8.76, 9.914, 6.35], [3.258, 1.998, 5.361], [0.045, 10.112, 9.568], [5.829, 9.049, 12.616], [6.046, 2.233, 9.663], [8.864, 4.985, 12.433], [2.681, 2.242, 12.354], [2.073, 2.758, 8.284], [4.809, 3.365, 17.088], [3.243, 8.863, 23.004], [1.726, 3.551, 19.491], [6.835, 2.108, 18.954], [1.491, 7.749, 23.289], [1.523, 7.592, 21.092], [8.96, 0.507, 19.018], [9.716, 1.15, 16.446], [3.28, 7.238, 19.032], [6.981, 7.468, 19.093], [3.692, 9.813, 19.771], [1.833, 2.899, 15.262], [3.154, 6.232, 20.735], [3.053, 0.904, 20.701], [1.256, -0.014, 20.277], [10.242, -0.164, 24.392], [8.49, 3.934, 24.818], [4.989, 3.933, 24.825], [7.557, 3.876, 17.142], [8.493, 1.128, 24.767], [1.493, 9.188, 24.816], [9.518, 9.097, 15.212], [1.239, 5.142, 20.566], [5.046, 1.964, 20.987], [10.24, 8.864, 23.003], [8.49, 9.186, 24.818], [4.991, 6.376, 24.768], [3.242, 5.083, 24.394], [10.238, 1.086, 22.807], [3.243, -0.167, 24.395], [1.488, 6.378, 24.761], [8.626, 7.555, 21.164], [1.487, 1.129, 24.764], [10.134, 1.142, 20.698], [10.252, 6.561, 20.606], [8.071, 9.118, 17.457], [6.741, -0.166, 24.394], [3.244, 3.614, 23.003], [8.489, 2.498, 23.292], [8.524, 2.355, 21.192], [6.737, 3.615, 23.004], [3.243, 1.087, 22.812], [4.992, 9.184, 24.821], [5.094, 8.403, 19.396], [6.736, 6.337, 22.812], [10.222, 8.054, 19.191], [6.739, 8.865, 23.002], [1.496, 2.316, 21.19], [10.241, 6.336, 22.808], [8.49, 7.749, 23.292], [6.74, 5.083, 24.396], [8.809, 2.172, 17.938], [8.808, 6.599, 16.518], [7.34, 5.71, 18.338], [3.623, 4.423, 20.0], [10.538, 5.385, 17.081], [1.494, 3.936, 24.818], [3.242, 6.337, 22.81], [4.994, 1.127, 24.77], [6.53, 8.052, 15.299], [8.492, 6.375, 24.762], [7.032, 1.052, 20.727], [5.052, 3.153, 19.258], [10.242, 3.612, 23.003], [4.991, 7.747, 23.293], [1.493, 2.498, 23.29], [10.242, 5.084, 24.391], [5.898, 6.078, 16.905], [8.375, 8.953, 19.68], [6.243, 4.697, 19.498], [4.99, 2.496, 23.295], [6.74, 1.089, 22.81], [6.314, 3.082, 16.054], [1.766, 8.779, 19.131], [3.875, 7.079, 15.549], [8.251, 8.245, 15.993], [3.273, 9.787, 14.984], [8.648, 10.241, 21.225], [3.162, 2.097, 19.09], [1.573, 8.811, 16.889], [10.387, 2.615, 19.109], [4.032, 4.722, 14.025], [10.001, 3.626, 16.526], [4.995, 8.587, 17.376], [0.791, 0.724, 14.209], [4.783, 7.429, 21.136], [10.042, 9.482, 13.105], [6.589, 4.037, 14.49], [0.053, 2.125, 15.161], [2.966, 4.834, 15.848], [1.323, 8.289, 14.004], [1.745, 4.552, 17.758], [7.003, 1.523, 16.173], [1.348, 6.22, 15.821], [2.363, 8.325, 15.395], [6.458, 9.829, 19.892], [2.963, 1.371, 14.166], [9.402, 5.515, 18.883]]}, "run_times": ["melt and quench of 2 cells with the learned potential PET-MAD, 64 runs (170 atoms): 2,215 to 4,688 s each on 4 vCPUs (AMD EPYC, Intel Xeon).", "r²SCAN relaxation in VASP, 128 runs (170 atoms): 1,305 to 7,396 s each on 16 vCPUs (AMD EPYC, Intel Xeon).", "HSE06 single point in VASP, 4 runs (170 atoms): 1,923 to 3,424 s each on 16 vCPUs (AMD EPYC, Intel Xeon)."]}